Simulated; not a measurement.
{"fragment": "Mo(CO)6", "formula": "MoC6O6", "covered_by": "Si*, 26 in the cell, or 15.7 a nm²", "face": "tetragonal MoSi₂(112)", "about": "Part of a network of reactions for the thermal atomic layer deposition of MoSi2 on itself. The slab was cut from the crystal at rev-vdW-DF2's lattice (a = 3.215, c = 7.867 Å), and is 8.3 Å thick, with its lowest 57% of atoms held and Si outermost. In rev-vdW-DF2 it had the lowest surface energy of 19 endings of 9 low-index faces that aren't polar, each in its smallest cell, at chemical potentials midway between those of the film's equilibria with its two neighbouring solids. In rev-vdW-DF2's tests of this slab with Cl, CO and an adatom, a finer k-mesh than the energies' moved an energy of adsorption by up to 0.02 eV (1.8%), a wider cell (where the site was the same) by 0.03 eV (2.3%), and more held layers by 0.09 eV (7.4%), where the percentages are of those energies' mean size. Its outer atoms shift off their symmetric places, in patterns that lie within 0.02 eV a cell of one another. The film is taken to be this form of the crystal, though it may grow in another, or be amorphous.", "method": "Plane-wave PAW DFT in our DFT code. rev-vdW-DF2 made the structures and vibrations, from starts that learned potentials proposed, and r²SCAN+rVV10, optB88-vdW and RPBE are single points on those structures. optB88-vdW is close kin to rev-vdW-DF2, so their agreement shows little. RPBE has no dispersion, so it binds large fragments too weakly, to the slab and to each other. A star marks what is adsorbed. Energies are electronic, with no zero-point energy unless they say so. PET-MAD ran with D3 dispersion. The slab is Mo32Si80, with its lowest 64 atoms held, in a cell of 1.65 nm² by 32.5 Å, with a dipole correction. Its k-mesh is 2×2 shifted for structures and 2×2 shifted for energies, which are extrapolated from a Gaussian smearing of 0.2 eV. Each energy had a search for lower electronic states. rev-vdW-DF2's also tested for a magnet, and the other methods have spin only where it found one. In a bond or a structure the slab's atoms are marked (s) and the layer's (l), and z is from the slab's highest atom under the layer alone. Atoms count as bonded within 1.22 times the sum of their covalent radii plus 0.1 Å, and hollows of different stacking aren't told apart. Wavenumbers are with the slab held still, so by the reduced mass the stretch of a bond to one of its atoms is too low, by up to about half where that atom is much the lighter. The layer is held still too, so the stretch of a heavy atom's bond to one of its light atoms can be several times too low. The layer serves as the surface. Its atoms stay near their places in the lowest arrangement found in which all touch the slab, and none of the slab's moves by over about 1.8 Å. Each energy is taken against that layer alone. Whatever the equation names is added to the whole layer. Whether such a layer would form, or last at a process's temperature, isn't tested here.", "the_layer_alone_in_rev-vdW-DF2": {"copies_by_their_bonds": {"Si to 1 Si": 10, "Si to 1 Mo and 2 Si": 4, "Si to 1 Mo and 3 Si": 4, "Si to 1 Mo and 4 Si": 2, "Si to 2 Si": 2, "Si to 1 Mo and 1 Si": 2, "Si to 4 Si": 1, "Si to 3 Si": 1}, "contacts_of_bonding_length_between_copies": {"Si–Si": 41}, "it_rebuilds_the_face": "It moves atoms of the slab by up to about 1.4 Å."}, "known_errors": ["Against 9 binding energies of H, O and small molecules on Ru, Rh and Ir, derived from measurements, the mean absolute error was 0.33 eV (29% of the mean size) in rev-vdW-DF2, 0.49 (43%) in r²SCAN+rVV10, 0.33 (29%) in optB88-vdW and 0.29 (25%) in RPBE. In rev-vdW-DF2, all of them were too strong. RPBE's error is mostly that of NH₃ and two alkanes, which it binds too weakly or not at all. In rev-vdW-DF2, 7 differences between them of over 0.2 eV (0.61 on average) were 25% off, and 100% had the right sign. So rev-vdW-DF2 missed our pass mark (0.2 eV and 25%, with differences under 50% off and 85% right in sign). Trends between faces are barely tested. No measured case had a halogen, a precursor or a large ligand, or was on Mo or a compound.", "In all 26 whole reactions that were checked against tabulated enthalpies (of metal halides, carbonyls and RuO₄), all four methods put the way from the gaseous precursor to the film too far uphill, by a mean 1.6 to 1.9 eV a molecule (47% to 57% of the mean size). Their spread doesn't show this error, and how it's shared among the steps is unknown.", "That check is of clean faces. Among spectators only two values were checked, water's binding among O on Ru and CO's barrier to burning among O on Rh (with 0.44 of a layer, against the measured 0.5), and the mean absolute error was 0.18 eV (20% of the mean size) in rev-vdW-DF2, 0.33 (37%) in r²SCAN+rVV10, 0.18 (21%) in optB88-vdW and 0.27 (30%) in RPBE. These are too few for a pass.", "A lower arrangement may exist. A fragment that is no step's reactant has seldom had such a start.", "Of 161 random states and tops on covered faces, a search twice as long from another seed found one lower by over 0.1 eV for 29 (18%), by 1.12 eV at most, and only a higher one for 25. It found one for 1 of the 2 that had none.", "In 14 random cases with no spin in the narrower cells, VASP's r²SCAN+rVV10 gave the saddles' heights over their two ends within 0.008 eV of this program's on average (1.0% of their mean size), and 0.04 eV at worst."], "search": "The learned potential PET-MAD relaxed 112 starts, and then 96 changes to the lowest. The starts brought the free molecule down onto the layer, and as that could bond its centre to the surface, 72 more were docked. Another learned potential relaxed the lowest again, with more starts. DFT relaxed 4 of the proposed structures.", "reaction": "Mo(CO)6(g) → Mo(CO)6*", "its_energy_eV": {"covered": {"r²SCAN+rVV10": -1.09, "optB88-vdW": -1.51, "RPBE": -0.46, "signs": "agree"}}, "in_rev-vdW-DF2": {"bonded": "no bond to the slab", "bonds_to_the_slab_Å": "none, and the nearest contact is 3.44 Å", "own_bonds_Å": {"Mo1–C2": 2.06, "C2–O3": 1.15, "Mo1–C4": 2.05, "C4–O5": 1.15, "Mo1–C6": 2.07, "C6–O7": 1.15, "Mo1–C8": 2.06, "C8–O9": 1.15, "Mo1–C10": 2.06, "C10–O11": 1.15, "Mo1–C12": 2.06, "C12–O13": 1.15}, "bader_charge_e": -0.07, "bader_charges_e": {"Mo1": 1.41, "C2": 0.87, "O3": -1.1, "C4": 0.85, "O5": -1.14, "C6": 0.88, "O7": -1.11, "C8": 0.87, "O9": -1.1, "C10": 0.86, "O11": -1.11, "C12": 0.86, "O13": -1.1}, "work_function_eV": {"the_layer_alone": 4.7, "with_it": 4.76}, "wavenumbers_cm-1": "4i 11 16 22 25 33 55 58 60 74 74 78 79 83 88 330 331 335 380 381 386 398 402 415 464 465 465 506 507 510 597 598 598 1963 1977 1983 2004 2007 2096", "structure_Å": "Mo1 0.00 0.00 6.96; C2 1.80 0.68 7.69; O3 2.80 1.06 8.09; C4 0.96 -0.55 5.23; O5 1.53 -0.88 4.29; C6 -0.37 1.89 6.21; O7 -0.55 2.96 5.83; C8 -0.93 0.54 8.72; O9 -1.44 0.84 9.70; C10 -1.80 -0.70 6.23; O11 -2.80 -1.12 5.85; C12 0.40 -1.86 7.75; O13 0.62 -2.89 8.19"}, "notes": ["So that value says nothing of the layer's effect, and isn't given."], "doubts": ["Some of these results are doubtful; see the notes after them."], "notes_on_the_results": {"doubts": ["Mo(CO)6* moves distant atoms of the slab or the layer by up to 1.4 Å, so its energy may include a change of the face itself.", "The layer itself may not last. In rev-vdW-DF2 a structure of it in which a copy rose out of contact with the slab lay 0.45 eV lower, and was set aside."]}, "run_times": ["a search for a fragment's layers with the learned potential PET-MAD (151 atoms): 5,990 s on 16 vCPUs (AMD EPYC).", "anneals by molecular dynamics, and relaxations with a learned potential, and not DFT, 2 runs (138 to 140 atoms): 32 to 97 s each on one shared H100.", "relaxations with a learned potential, and not DFT, 3 runs (138 to 151 atoms): 2 to 56 s each on one shared H100.", "rev-vdW-DF2 relaxation of a slab in our DFT code, 16 runs (138 to 151 atoms): 125 to 2,008 s each on 16 vCPUs (AMD EPYC, Intel Xeon).", "rev-vdW-DF2 single point on a slab in our DFT code, with a search for lower electronic states, 4 runs (138 to 151 atoms): 55 to 193 s each on 16 vCPUs (AMD EPYC).", "a search for a fragment's poses with the learned potential PET-MAD (151 atoms): 2,089 s on 16 vCPUs (AMD EPYC).", "r²SCAN+rVV10 single point on a slab in our DFT code, with a search for lower electronic states, 2 runs (138 to 151 atoms): 138 to 369 s each on 16 vCPUs (AMD EPYC, Intel Xeon).", "optB88-vdW single point on a slab in our DFT code, with a search for lower electronic states, 2 runs (138 to 151 atoms): 61 to 96 s each on 16 vCPUs (Intel Xeon).", "RPBE single point on a slab in our DFT code, with a search for lower electronic states, 2 runs (138 to 151 atoms): 38 to 93 s each on 16 vCPUs (AMD EPYC, Intel Xeon).", "rev-vdW-DF2 force constants of an adsorbate by finite differences in our DFT code, 3 runs (151 atoms): 1,015 to 1,631 s each on 16 vCPUs (AMD EPYC, Intel Xeon)."]}